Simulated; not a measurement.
{"formula": "RbBeInI4", "space_group": "P2_1/m", "property": "electric field gradients and quadrupole couplings", "method": {"name": "r²SCAN+rVV10", "program": "dft", "known_error": "In our tests on 74 crystals, 83 quadrupole couplings of various elements lay typically 10% from the measured ones, and within 25% four times in five, though small ones can be far off."}, "notes": ["The gradients are for atoms at rest. Vzz is the tensor's principal value of largest size. A coupling is the size of eQVzz/h, for the isotope's tabulated quadrupole moment Q (Stone, IAEA, INDC(NDS)-0833, 2021). A site's number counts its element's sites in the structure's order.", "Spin–orbit coupling is left out, which can move the gradients at and beside In and I. In our tests it moved some heavy elements' by next to nothing, and Bi's in Bi₂Se₃ by over half.", "The remaining notes are on the crystal's structure and ground state.", "The gap of a halide in r²SCAN+rVV10 is typically 25 to 35% too narrow, by our tests.", "With spin–orbit coupling a gap in r²SCAN+rVV10 is usually too narrow, so it needn't be nearer the real one than the gap without."], "values": {"sites": {"Rb": {"Vzz_1e21_V_per_m2": 1.05, "asymmetry": 0.67, "isotope": "87Rb", "quadrupole_coupling_size_MHz": 3.39, "highest_NQR_line_MHz": 1.82}, "Be": {"Vzz_1e21_V_per_m2": 0.057, "asymmetry": 0.79, "isotope": "9Be", "quadrupole_coupling_size_MHz": 0.073, "highest_NQR_line_MHz": 0.04}, "In": {"Vzz_1e21_V_per_m2": 3.63, "asymmetry": 0.67, "isotope": "115In", "quadrupole_coupling_size_MHz": 67.8, "highest_NQR_line_MHz": 10.9}, "I1": {"Vzz_1e21_V_per_m2": 24.7, "asymmetry": 0.51, "Vzz_axis": "towards a neighbouring Be", "isotope": "127I", "quadrupole_coupling_size_MHz": 411, "highest_NQR_line_MHz": 118}, "I2": {"Vzz_1e21_V_per_m2": 25.9, "asymmetry": 0.15, "Vzz_axis": "towards a neighbouring Be", "isotope": "127I", "quadrupole_coupling_size_MHz": 432, "highest_NQR_line_MHz": 129}, "I3": {"Vzz_1e21_V_per_m2": 23.2, "asymmetry": 0.2, "Vzz_axis": "towards a neighbouring Be", "isotope": "127I", "quadrupole_coupling_size_MHz": 387, "highest_NQR_line_MHz": 115}}}, "structure": {"cell": {"a": 7.145, "b": 7.764, "c": 10.189, "beta": 110.45}, "sites": [["Rb", "2e", 0.1805, 0.25, 0.406], ["Be", "2e", 0.6843, 0.25, 0.7865], ["In", "2e", 0.3037, 0.25, 0.9669], ["I", "2e", 0.8653, 0.25, 0.0384], ["I", "2e", 0.9132, 0.25, 0.6586], ["I", "4f", 0.4739, -0.0005, 0.7254]], "relaxed_in": "r²SCAN+rVV10", "starting_structure": "a calculated one from the Alexandria database"}, "ground_state": {"method": "r²SCAN+rVV10", "program": "dft", "energy_above_hull_meV_per_atom": 6, "magnetic_order": "none"}, "notes_on_the_results": {"notes": ["By Löwdin's projections, I1's p orbital along the axis of Vzz holds 1.62 electrons, and the two across it 1.82 each on average; I2's p orbital along the axis of Vzz holds 1.62 electrons, and the two across it 1.86 each on average; I3's p orbital along the axis of Vzz holds 1.60 electrons, and the two across it 1.84 each on average. These counts move charge from anions to cations, so they compare only between sites with like neighbours, and to about 0.03 electron. In our tests such counts followed large changes of a gradient, but not always those of about 10%."]}, "run_times": {"this_property": ["r²SCAN+rVV10 single point with electric field gradients (14 atoms, 72 k-points): 19 s on 16 vCPUs (Intel Xeon).", "r²SCAN+rVV10 single point (14 atoms, 72 k-points): 25 s on 16 vCPUs (Intel Xeon).", "Together these used 12 vCPU-minutes."]}}